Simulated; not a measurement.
{"property": "adsorption energy beyond DFT", "adsorbate": "SiMe3Cl", "adsorbate_name": "chlorotrimethylsilane", "adsorbate_formula": "C3H9ClSi", "surface": "Mo(110), with half a layer of O in threefold hollows (2×1)", "series": ["Adsorption of trimethylsilyl compounds, Me3SiX, on Mo(110), with half a layer of O in threefold hollows (2×1), changing the group X", "Adsorption of SiMe3Cl on metals with adsorbed O, changing the metal, with its usual cover of O", "Adsorption of SiMe3Cl on the metals, nitrides and oxides that meet in selective deposition, changing the surface"], "definition": "The energy of the slab with one adsorbate, less those of the relaxed clean slab and the free adsorbate, so that a negative one means binding. It has no zero-point, thermal or spin–orbit term.", "slab": "The slab was cut from the bulk crystal, with 4 atomic layers. The lowest 2 are held at the bulk's places. Its cell has 64 Mo and 8 O, and one adsorbate on one side, which is 0.89 per nm².", "structures": "A value beyond DFT is from single points on r²SCAN+rVV10's lattice and structures, and not at its own minimum. The structure with the adsorbate is the lowest found in which it stays whole, from poses that learned potentials proposed. Its Cl is bonded to 1 Mo of the surface.", "methods": {"RPA": "Exact exchange and the RPA's correlation on PBEsol's orbitals, with PAW, cutoffs of 570 eV for the orbitals and 200 eV for the response, and the DFT code's own corrections for that cutoff and for the mesh. It takes the whole slab, without spin, in a cell 26 Å high, with a shifted 2×2 mesh, and the free adsorbate in a box. The slab has Fermi–Dirac smearing of 0.1 eV.", "the functionals": "Plane-wave PAW DFT, with a dipole correction and Gaussian smearing of 0.2 eV, extrapolated to none. r²SCAN+rVV10 relaxed the slabs at a cutoff of 570 eV with a Γ-centred 3×3 mesh. rev-vdW-DF2 and vdW-DF2 each relaxed the lowest structure and its references again, with no search of its own (so a looser form may be lower in it) and with the slab scaled to its own lattice, at 510 eV (570 for vdW-DF2). The free adsorbate is in a box, at Γ with 0.01 eV of smearing, relaxed from a conformer that the learned potential OrbMol chose. The DFT code's cutoffs are the middle of a smooth edge, and its single points have its search for lower electronic states. The slab's runs have no spin."}, "known_errors": {"beyond DFT": "This sort of face and adsorbate is unchecked against measurements. Against 16 measured energies of NH₃ and small organic molecules on Cu, Ag, Au and Pt, RPA erred by 0.12 eV (18%) on average, and missed our marks for changes between like cases; r²SCAN+rVV10 erred by 0.22 eV (31%) in the same cases. In tests of convergence alone, a finer mesh or a higher response cutoff moved the RPA by 0.01 eV (1%) on average.", "the functionals": "This sort of face wasn't checked against measurements. On others r²SCAN+rVV10 mostly bound small adsorbates too strongly, with mean errors of 23% for atoms, radicals and CO on bare metals, 31% for other molecules there and 41% on bare conducting compounds. Against the RPA on its own structures, on Cu, Ru, Mo and TiN, r²SCAN+rVV10 bound molecules more strongly by 0.42 eV on average (44%, in 38 cases), and atoms and radicals by 0.45 eV (12%, in 17). rev-vdW-DF2 did so by 21% and 13%. In 70 random cases, two searches that were at least as thorough as this one differed by over 0.05 eV in five (by up to 1.2 eV, or about 50%), and in a sixth only one of them found a minimum with the molecule whole. So a lower structure is missed in a few per cent or more. In 25 cases, 1.3 to 2 times the area moved the energy by 0.02 eV on average (1%), and 0.19 at most. On ten metallic faces two more held layers moved CO's and O's energies by 0.06 eV on average (2%), and by 0.13 at most."}, "notes": ["The pattern of O is borrowed from W(110).", "In r²SCAN+rVV10 the search also met a lower product of a reaction, so the whole adsorbate is at best metastable."], "adsorption_energy_eV": {"RPA": -0.53, "r²SCAN+rVV10": -0.73, "rev-vdW-DF2": -0.62, "vdW-DF2": -0.53}, "agreement": "All the methods agree on the sign.", "structure": {"about": "In Å, from the slab's nearest atom, with z along the outward normal.", "cell_ang": [[10.891, 0.0, 0.0], [-3.63, 10.268, 0.0], [0.0, 0.0, 29.0]], "adsorbate": ["Si -1.31 -2.08 3.01", "C -2.51 -0.77 2.51", "H -2.62 -0.05 3.33", "H -2.16 -0.21 1.64", "H -3.50 -1.18 2.29", "C 0.45 -1.51 3.05", "H 0.60 -0.85 3.92", "H 1.14 -2.35 3.14", "H 0.70 -0.95 2.15", "C -1.82 -2.96 4.56", "H -1.15 -3.79 4.78", "H -1.80 -2.27 5.40", "H -2.83 -3.36 4.47", "Cl -1.45 -3.65 1.54"], "nearest_atoms_of_the_slab": ["O 0.00 0.00 0.00", "O 0.97 -2.52 0.01", "Mo -0.52 -3.41 -1.10", "O -4.55 -2.56 0.01", "Mo -1.42 -0.81 -1.21", "O -3.67 -5.15 -0.01", "Mo -3.12 -3.50 -1.11", "O -5.45 0.01 0.01", "Mo 1.43 -0.93 -1.13", "Mo -4.02 -0.93 -1.12", "Mo -2.33 1.74 -1.18", "O -0.92 2.57 0.01", "Mo -2.22 -6.08 -1.12", "O 1.80 -5.12 0.01"]}, "run_times": ["the RPA on PBEsol's orbitals, in the DFT code, 2 runs (72 to 86 atoms): 264 to 271 s each on one H200.", "the RPA on PBEsol's orbitals, for the free adsorbate, in the DFT code (14 atoms): 30 s on one H200."]}